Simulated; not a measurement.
{"formula": "CeIr3", "space_group": "R-3m", "property": "relaxed structure and formation energy", "method": {"name": "r²SCAN", "program": "dft", "known_error": "On alloys and other crystals with few anions or none in our tests, it missed measured formation enthalpies by 0.05 eV per atom and volumes by 1.5% on average."}, "notes": ["A learned potential took the relaxation's first steps, and DFT finished it. No distortion of lower symmetry was looked for, except any that an order of spins or orbitals brings, so the crystal may be unstable against one.", "The values with spin–orbit coupling rest on a further run, with no atom moved and the spins started along c. All the others leave it out.", "The hull is built from a list of measured and predicted phases of these elements, in the same method. Most of those were relaxed by a learned potential and then loosely by DFT, which in a few left the potential's cell as it was.", "In our tests the cohesive energies of 22 transition metals missed by 0.4 eV per atom on average, and a compound carries its elements' errors in proportion.", "The states at the Fermi level are averaged over about 0.1 eV.", "A label such as Ce1 counts that element's sites, in the structure's order.", "The formation energy is relative to fcc Ce and fcc Ir.", "r²SCAN leaves the 4f electron of trivalent Ce at the Fermi level, which can make an insulator a metal. A partly filled 4f shell has several states in r²SCAN, and a calculation can end in one that is up to 0.1 eV per atom above the lowest.", "The moment on Ce is the spin alone, without the orbital moment, which opposes the spin and is usually larger."], "caution": "Some of these results are doubtful; see the notes after them.", "values": {"formation_energy_eV_per_atom": -0.655, "energy_above_hull_meV_per_atom": 0, "cohesive_energy_eV_per_atom": 6.99, "band_gap_eV": 0.0, "states_at_fermi_level_per_eV_per_atom": 0.76, "unenhanced_sommerfeld_coefficient_mJ_per_K2_per_mol_of_atoms": 1.79, "density_g_per_cm3": 16.73, "volume_Å3_per_atom": 17.79, "magnetic_order": "ferromagnetic", "kind_of_order_is_decided_in_this_method": false, "net_moment_μB_per_formula_unit": 0.08, "formation_energy_with_spin_orbit_eV_per_atom": -0.664, "band_gap_with_spin_orbit_eV": 0.0, "states_at_fermi_level_with_spin_orbit_per_eV_per_atom": 0.9, "dimensions_of_bonding": 3, "is_polar": false, "nearest_neighbours_Å": {"Ir–Ir": 2.64, "Ce–Ir": 3.03}, "neighbours": {"Ce1": "18 Ir (6 at 3.06 and 12 at 3.42 Å) and 2 Ce at 3.65 Å", "Ce2": "12 Ir (6 at 3.03, 3 at 3.15 and 3 at 3.35 Å) and 4 Ce (3 at 3.40 and 1 at 3.65 Å)", "Ir1": "6 Ir at 2.71 Å and 6 Ce at 3.15 Å [icosahedron]", "Ir2": "9 Ir (3 at 2.65, 3 at 2.66 and 3 at 3.06 Å) and 3 Ce at 3.06 Å", "Ir3": "7 Ir at 2.64 to 2.71 Å and 5 Ce (2 at 3.03, 1 at 3.35 and 2 at 3.42 Å) [icosahedron]"}, "lowest_mixture_of_other_formulas": [{"formula": "Ce2Ir7", "space_group": "R-3m", "share_of_atoms": 0.75, "formation_energy_eV_per_atom": -0.576, "structure_is_from": "the Materials Project"}, {"formula": "CeIr2", "space_group": "Fd-3m", "share_of_atoms": 0.25, "formation_energy_eV_per_atom": -0.822, "structure_is_from": "the Materials Project"}], "energy_above_that_mixture_meV_per_atom": -17}, "measured": ["Measured at an unlisted temperature: a = 5.290 Å and c = 26.220 Å (Sologub et al., Journal of Alloys and Compounds 373, L5, 2004; COD 1533608). The relaxed volume is 0.8% larger. In the measured cell, the relaxed fractional coordinates put every atom within 0.03 Å of its measured place.", "The measured Debye temperature is 162 K, from the heat capacity, on a polycrystal (Adroja et al., arXiv:2001.03201, 2020).", "Another published value of the Debye temperature is 142 K, from the low-temperature heat capacity, on a polycrystal (Górnicka et al., 2019).", "The measured electron–phonon coupling is 0.65, by McMillan's formula from the critical temperature, on a polycrystal (Górnicka et al., 2019).", "The measured superconducting critical temperature is 3.1 K, from the heat capacity, on a polycrystal (Adroja et al., arXiv:2001.03201, 2020).", "The measured Sommerfeld coefficient is 21.66 mJ/K² per mole of formula units, from the heat capacity, on a polycrystal (Adroja et al., arXiv:2001.03201, 2020).", "Measured: Sommerfeld coefficient 5.42 mJ/(K² mol of atoms) (from the heat capacity, on a polycrystal).", "Measured: band gap 0 eV (a metal, no gap).", "Measured: volume 17.65 Å³/atom (diffraction)."], "structure": {"cell": {"a": 5.291, "c": 26.413}, "sites": [["Ce", "3a", 0, 0, 0], ["Ce", "6c", 0, 0, 0.1384], ["Ir", "3b", 0, 0, 0.5], ["Ir", "6c", 0, 0, 0.3333], ["Ir", "18h", 0.1663, 0.8337, 0.2511]], "relaxed_in": "r²SCAN", "before_relaxation": {"source": "a measured one from the Crystallography Open Database", "space_group": "R-3m", "cell": {"a": 5.29, "c": 26.22}, "sites": [["Ce", "3a", 0, 0, 0], ["Ce", "6c", 0, 0, 0.1393], ["Ir", "3b", 0, 0, 0.5], ["Ir", "6c", 0, 0, 0.3333], ["Ir", "18h", 0.1661, 0.8339, 0.2508]]}}, "notes_on_the_results": {"notes": ["Another structure of this formula, one from the Materials Project in space group P6_3/mmc, lies 4 meV per atom below the crystal, which counts as a tie, and has nearly the same volume.", "The relaxed crystal is itself among the listed phases, one from the Materials Project, and the Materials Project or the COD lists a sample in its space group.", "The magnetic order is undecided, since the lowest states are too close to rank with confidence. DFT often gives a metal weak moments that the real one lacks, so this one's may not be real."]}, "run_times": {"relaxation_and_ground_state": ["r²SCAN single point, 3 runs (12 atoms): from 54 s (49 k-points, spin-polarised) to 2.1 min (256 k-points, spin-polarised, light settings) on 4 vCPUs (AMD EPYC), summing to 4.4 min.", "r²SCAN single point, 6 runs (spin-polarised): from 85 s (12 atoms, 512 k-points) to 4.2 min (24 atoms, 256 k-points) on 16 vCPUs (AMD EPYC), summing to 16 min.", "r²SCAN relaxation (12 atoms, 196 k-points, spin-polarised, 5 steps): 1.9 min on 16 vCPUs (AMD EPYC).", "r²SCAN single point with band energies (12 atoms, 512 k-points, bands at 150 k-points, spin-polarised): 2.9 min on 16 vCPUs (Intel Xeon).", "r²SCAN single point with density of states (12 atoms, 108 k-points, 864-point k-mesh for the density of states, spin-polarised): 32 s on 16 vCPUs (AMD EPYC).", "r²SCAN+SOC single point with density of states (12 atoms, 108 k-points, 864-point k-mesh for the density of states): 4.9 min on 16 vCPUs (AMD EPYC).", "Together these used 7.2 vCPU-hours."]}}